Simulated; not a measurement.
{"formula": "Pt2SeS3", "space_group": "C2/m", "property": "electric field gradients and quadrupole couplings", "method": {"name": "r²SCAN+rVV10", "program": "dft", "known_error": "In our tests on 74 crystals, 83 quadrupole couplings of various elements lay typically 10% from the measured ones, and within 25% four times in five, though small ones can be far off."}, "notes": ["The gradients are for atoms at rest. Vzz is the tensor's principal value of largest size. A coupling is the size of eQVzz/h, for the isotope's tabulated quadrupole moment Q (Stone, IAEA, INDC(NDS)-0833, 2021). A site's number counts its element's sites in the structure's order.", "Spin–orbit coupling is left out, which can move the gradients at and beside Pt. In our tests it moved some heavy elements' by next to nothing, and Bi's in Bi₂Se₃ by over half."], "caution": "Some of these results are doubtful; see the notes after them.", "values": {"sites": {"Pt1": {"Vzz_1e21_V_per_m2": null}, "Pt2": {"Vzz_1e21_V_per_m2": null}, "Se": {"Vzz_1e21_V_per_m2": -7.39, "asymmetry": 0.14}, "S1": {"Vzz_1e21_V_per_m2": -6.71, "asymmetry": 0.07, "Vzz_axis": "at 58° to its shortest bond (to Pt)", "isotope": "33S", "quadrupole_coupling_size_MHz": 11.3, "highest_NQR_line_MHz": 5.64}, "S2": {"Vzz_1e21_V_per_m2": -5.79, "asymmetry": 0.06, "Vzz_axis": "at 60° to its shortest bond (to Pt)", "isotope": "33S", "quadrupole_coupling_size_MHz": 9.72, "highest_NQR_line_MHz": 4.87}, "S3": {"Vzz_1e21_V_per_m2": -5.97, "asymmetry": 0.09, "Vzz_axis": "at 59° to its shortest bond (to Pt)", "isotope": "33S", "quadrupole_coupling_size_MHz": 10.0, "highest_NQR_line_MHz": 5.02}}}, "structure": {"cell": {"a": 15.162, "b": 3.567, "c": 12.349, "beta": 131.97}, "sites": [["Pt", "4i", 0.2466, 0, 0.121], ["Pt", "4i", 0.2524, 0, 0.625], ["Se", "4i", 0.1252, 0, 0.1906], ["S", "4i", 0.1465, 0, 0.7059], ["S", "4i", 0.3602, 0, 0.5471], ["S", "4i", 0.3606, 0, 0.0514]], "relaxed_in": "r²SCAN+rVV10", "starting_structure": "a calculated one from the Alexandria database"}, "ground_state": {"method": "r²SCAN+rVV10", "program": "dft", "energy_above_hull_meV_per_atom": 17, "magnetic_order": "none"}, "notes_on_the_results": {"notes": ["In 10²¹ V/m², Vzz comes out as +8.24 (asymmetry 0.16) at Pt1 and +8.73 (asymmetry 0.16) at Pt2. That isn't given as a value, since it's what is left of large parts that cancel, on which our codes have disagreed.", "By Löwdin's projections, S1's p orbital along the axis of Vzz holds 1.58 electrons, and the two across it 1.41 each on average; S2's p orbital along the axis of Vzz holds 1.57 electrons, and the two across it 1.43 each on average; S3's p orbital along the axis of Vzz holds 1.57 electrons, and the two across it 1.43 each on average. These counts move charge from anions to cations, so they compare only between sites with like neighbours, and to about 0.03 electron. In our tests an imbalance of under 0.2 electron followed the gradient poorly.", "The remaining notes are on the crystal's structure and ground state.", "At its size, the gap in r²SCAN+rVV10 is typically 20 to 40% too narrow, by our tests, and can be under half the real one."]}, "run_times": {"this_property": ["r²SCAN+rVV10 single point with electric field gradients (12 atoms, 192 k-points): 9 s on 16 vCPUs (AMD EPYC).", "r²SCAN+rVV10 single point (12 atoms, 192 k-points): 12 s on 16 vCPUs (AMD EPYC).", "Together these used 5.6 vCPU-minutes."]}}